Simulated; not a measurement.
{"material": "A free film of monoclinic (P2₁/c) HfO2 with (-101) faces, 7 layers of cations thick, at its crystal's own lattice, bare", "series": ["A free film of monoclinic (P2₁/c) HfO2 with (-101) faces, at its crystal's own lattice, bare. What changes is the thickness.", "A free film of HfO2 with faces that come from the fluorite cube's {110}, 7 layers of cations thick, at its crystal's own lattice, bare. What changes is the phase and its face.", "A free film of a compound in the phase monoclinic (P2₁/c) with (-101) faces, 7 layers of cations thick, at its crystal's own lattice, bare. What changes is the compound."], "method": "Plane-wave PAW DFT in VASP 6.6.1, with static nuclei and a 600 eV cutoff, on a neutral periodic film of Hf14O28 with 14 Å of vacuum and a dipole correction. It was cut from the crystal's r²SCAN+rVV10 structure (indexed on a cell of 5.087, 5.183 and 5.249 Å at 90.0°, 99.3° and 90.0°), with a face of 5.183 × 6.693 Å at 90.0°. Energies are on a 2×1 k-mesh that is shifted off Γ. Levels are on a 2×2 one with Γ, which can miss a band's edge, and so are HSE06's energies, as differences from r²SCAN+rVV10's. One-shot HSE06 is HSE06's energy and levels on r²SCAN+rVV10's orbitals, without self-consistency. There is no vibrational energy, substrate or electrode. The learned potential PET-MAD, with an electrostatic term of ours, relaxed 390 arrangements of a face on 2 cuts of the crystal, with the inside held, and then 27 whole films. It also relaxed 6 starts made from the forms that like films take at another thickness or strain, in a smaller cell or in a like compound. With steps from PET-MAD, r²SCAN+rVV10 relaxed 1 structure. No larger cell was searched, and no other phase unless this film or a like one fell into it. Every atom was free, with no symmetry. The other functionals' values are single points on that structure and on its crystal's. By our own marks, a film keeps its phase if at most a twentieth of its middle layers' bonds break, as few are new, and as vectors they lie within 0.42 Å of the crystal's on average. A bond that moves by over 1.2 Å counts as broken.", "known_errors": ["r²SCAN+rVV10's bare surface energies, as means over Wulff shapes, against 17 measured on oxides, nearly all by calorimetry on powders: 28% off on average (our mark is 25%), and 7 are too large in size; the changes between them are 79% off (mark 50%), and 37 of 49 go the right way. This missed our marks. The measurements disagree too: monoclinic ZrO2 has 3.45 J/m² by its heat of solution (Radha et al., 2009), and 1.93 by that of adsorbing water (Drazin and Castro, 2015).", "r²SCAN+rVV10's shifts of the outer atoms, against 18 from diffraction on TiO2, Al2O3, MgO and ZnO: 64% off on average (our mark is 40%), and 12 are too large in size; 16 of 18 have the right sign. This missed our marks.", "The crystals' ionisation energies in HSE06, one-shot or self-consistent, against 9 from photoemission on oxides and GaN: 7% off on average (our mark is 10%), and 3 are too large in size; the changes between them are 71% off (mark 50%), and 24 of 27 go the right way. This missed our marks.", "A search with twice the effort, from another seed, found a lower form, by over 0.02 J/m², in 0 of 40 bare films that keep their phase. The largest gain was 0.00 J/m², or 0% of their mean surface energy.", "The records give the forms so found, but a film with no such start may have missed as much.", "In PBEsol, Quantum ESPRESSO's energies for each area differ from VASP's by 1.1% on average, in 82 of our bare films.", "On average over the 348 of our bare HfO2 films that had both, one-shot HSE06 differs from self-consistent HSE06 by 0.3% in the energy for each area, +0.05 eV (+0.6%) in the ionisation energy and +0.13 eV (+2.5%) in the gap.", "Another code, our DFT code, with its own PAW files, puts the polar, antipolar and tetragonal crystals' r²SCAN+rVV10 energies over the monoclinic's within 2.1 meV per cation of VASP's, and within 3.5%."], "thickness_at_the_crystal's_density_nm": 1.38, "r²SCAN+rVV10_phase": "Of the 64 bonds that its middle has as cut, it has broken 0, and it has made 0 new. As vectors they lie 0.10 Å from the crystal's. The coordination there is 6.7. So it keeps its phase.", "energies": {"about": "The film's energy over that of its crystal, for the area of its two faces, so it's their mean.", "surface_energy_J_per_m2": {"r²SCAN+rVV10": 1.848, "r²SCAN": 1.616, "PBEsol": 1.495, "LDA": 1.711, "one-shot HSE06": 1.474, "HSE06": 1.469, "spread_as_percent_of_the_main_value": 21}, "the_compound's_usual_phase": "monoclinic (P2₁/c)", "the_film's_energy_over_that_phase's_crystal_meV_per_cation": {"r²SCAN+rVV10": 571.6, "r²SCAN": 499.8, "PBEsol": 462.3, "LDA": 529.1, "one-shot HSE06": 456.0, "HSE06": 454.3}}, "r²SCAN+rVV10_stress": {"about": "The film's stress beyond its crystal's, as the mean of its two faces. It's positive where a face would shrink, and x is along the cell's first axis.", "surface_stress_N_per_m": {"xx": -2.28, "yy": 5.33, "xy": -0.14}}, "levels_eV": {"the_top's_vacuum_over_the_bottom's": {"r²SCAN+rVV10": 0.0, "r²SCAN": 0.0, "PBEsol": 0.0, "LDA": 0.0, "HSE06": 0.0}, "about_the_edges": "Against the vacuum beside each face. The film's own edges are its last filled and first empty levels, wherever in the film they lie. The crystal's edges are those of the bulk, placed by the mean potential at the middle layers' cations, so they leave out surface states and confinement.", "the_film's_own_edges": {"r²SCAN+rVV10": {"top": {"ionisation_energy": 6.9, "electron_affinity": 2.36}, "bottom": {"ionisation_energy": 6.9, "electron_affinity": 2.36}, "gap": 4.55}, "one-shot HSE06": {"top": {"ionisation_energy": 7.66, "electron_affinity": 1.9}, "bottom": {"ionisation_energy": 7.66, "electron_affinity": 1.9}, "gap": 5.76}, "HSE06": {"top": {"ionisation_energy": 7.62, "electron_affinity": 1.98}, "bottom": {"ionisation_energy": 7.62, "electron_affinity": 1.98}, "gap": 5.64}}, "the_crystal's_edges": {"r²SCAN+rVV10": {"top": {"ionisation_energy": 7.06, "electron_affinity": 2.51}, "bottom": {"ionisation_energy": 7.06, "electron_affinity": 2.51}, "gap": 4.55}, "one-shot HSE06": {"top": {"ionisation_energy": 7.8, "electron_affinity": 2.04}, "bottom": {"ionisation_energy": 7.8, "electron_affinity": 2.04}, "gap": 5.76}, "HSE06": {"top": {"ionisation_energy": 7.76, "electron_affinity": 2.1}, "bottom": {"ionisation_energy": 7.76, "electron_affinity": 2.1}, "gap": 5.66}}}, "r²SCAN+rVV10_structure": {"about": "Coordinations are Hoppe's effective ones, with their weighted bond lengths. An anion's charge is Bader's, with its hydrogens'. A face's anions are those down to 1.2 Å under its outer layer of cations.", "space_group_within_0.05_A": "P-1", "its_cut_leaves_two_like_faces": true, "the_crystal": {"coordination": 6.8, "bond_A": 2.125, "bader_charge_e": 2.65, "anions": ["4 O on 3 cations at 2.08 Å, -1.30 e", "4 O on 4 cations at 2.19 Å, -1.35 e"]}, "layers_of_cations_from_the_top": {"coordination": [5.0, 6.8, 6.7, 6.8, 6.7, 6.8, 5.0], "bond_A": [2.061, 2.123, 2.13, 2.127, 2.13, 2.123, 2.06], "bader_charge_e": [2.58, 2.65, 2.65, 2.66, 2.65, 2.65, 2.58]}, "spacings_between_them_A": [1.785, 1.945, 1.973, 1.973, 1.944, 1.783], "their_changes_from_the_crystal's_percent": [-9.3, -1.2, 0.2, 0.2, -1.3, -9.4], "each_face's_anions_and_any_foreign_ones_inside": {"top": ["1 O on 2 cations at 2.01 Å, -1.27 e", "3 O on 3 cations at 2.10 Å, -1.31 e"], "bottom": ["1 O on 2 cations at 2.01 Å, -1.27 e", "3 O on 3 cations at 2.10 Å, -1.30 e"]}, "cell_A": [[5.183, 0.0, 0.0], [0.0, 6.693, 0.0], [0.0, 0.0, 27.7]], "fractional_positions": {"O": "0.5245 0.0921 0.7471; 0.7371 0.6459 0.7159; 0.2678 0.5925 0.7071; 0.8748 0.3155 0.6783; 0.3835 0.1847 0.6620; 0.7688 0.9077 0.6477; 0.2430 0.8455 0.6374; 0.6432 0.5807 0.6086; 0.1338 0.4295 0.6029; 0.7415 0.1634 0.5752; 0.2618 0.0945 0.5633; 0.8547 0.8389 0.5360; 0.3561 0.6819 0.5354; 0.7586 0.4214 0.5053; 0.2417 0.3554 0.4945; 0.6439 0.0949 0.4645; 0.1453 0.9380 0.4638; 0.7382 0.6824 0.4366; 0.2585 0.6135 0.4246; 0.8670 0.3472 0.3971; 0.3574 0.1962 0.3911; 0.7571 0.9312 0.3624; 0.2312 0.8693 0.3522; 0.6157 0.5915 0.3382; 0.1246 0.4615 0.3214; 0.7323 0.1845 0.2928; 0.2629 0.1311 0.2840; 0.4765 0.6848 0.2529", "Hf": "0.5352 0.3552 0.7117; 0.4873 0.8672 0.6999; 0.9741 0.6141 0.6548; 0.0421 0.1346 0.6279; 0.5424 0.8698 0.5804; 0.4606 0.3913 0.5619; 0.9599 0.1315 0.5086; 0.0401 0.6453 0.4912; 0.5396 0.3855 0.4379; 0.4577 0.9070 0.4195; 0.9581 0.6421 0.3719; 0.0260 0.1628 0.3451; 0.5127 0.9100 0.3000; 0.4649 0.4217 0.2883"}}, "run_times": ["a crystal's r²SCAN+rVV10 relaxation in VASP, with steps from PET-MAD (12 atoms): 473 s on 16 vCPUs (AMD EPYC).", "a search of the faces with the learned potential PET-MAD, 3 runs (42 atoms): 148 to 303 s each on 16 vCPUs (AMD EPYC, Intel Xeon).", "a film's r²SCAN+rVV10 relaxation in VASP, with steps from PET-MAD (42 atoms): 472 s on 16 vCPUs (AMD EPYC).", "relaxations with the learned potential PET-MAD, 2 runs (42 atoms): 20 to 61 s each on 8 vCPUs (AMD EPYC).", "a film's single points in VASP, in r²SCAN+rVV10, r²SCAN, PBEsol and the LDA, with Bader's charges by critic2 (42 atoms): 514 s on 16 vCPUs (AMD EPYC).", "a film's one-shot HSE06 single point in VASP, after one in r²SCAN+rVV10 (42 atoms): 460 s on 16 vCPUs (AMD EPYC).", "a film's HSE06 single point in VASP, after one in r²SCAN+rVV10 (42 atoms): 2,256 s on 32 vCPUs (AMD EPYC).", "a crystal's single points in VASP, in r²SCAN+rVV10, r²SCAN, PBEsol and the LDA, with Bader's charges by critic2 (12 atoms): 165 s on 8 vCPUs (Intel Xeon).", "a crystal's one-shot HSE06 single point in VASP, after one in r²SCAN+rVV10, 2 runs (12 atoms): 103 to 135 s each on 8 vCPUs (AMD EPYC, Intel Xeon).", "a crystal's HSE06 single point in VASP, after one in r²SCAN+rVV10 (12 atoms): 998 s on 16 vCPUs (AMD EPYC).", "a crystal's single points in VASP, in r²SCAN+rVV10, r²SCAN, PBEsol and the LDA, with Bader's charges by critic2 (12 atoms): 176 s on 16 vCPUs (AMD EPYC).", "a crystal's HSE06 single point in VASP, after one in r²SCAN+rVV10 (12 atoms): 583 s on 32 vCPUs (AMD EPYC)."]}